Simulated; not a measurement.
{"formula": "BaCrRuP2", "space_group": "I-4m2", "property": "relaxed structure and formation energy", "method": {"name": "r²SCAN", "program": "dft", "known_error": "On magnetic metals in our tests, it missed measured formation enthalpies by 0.08 eV per atom and volumes by 2% on average. Its competing phases and elements may have used any of our builds. Put on one zero, their energies agreed within 0.13 meV per atom in nine of ten, but about one magnetic run in fifty ended in another state."}, "notes": ["A learned potential took the relaxation's first steps, and DFT finished it. No distortion of lower symmetry was looked for, except any that an order of spins or orbitals brings, so the crystal may be unstable against one.", "The hull is built from a list of measured and predicted phases of these elements, in the same method. Most of those were relaxed by a learned potential and then loosely by DFT, which in a few left the potential's cell as it was.", "In our tests the cohesive energies of 22 transition metals missed by 0.4 eV per atom on average, and a compound carries its elements' errors in proportion.", "The states at the Fermi level are averaged over about 0.1 eV.", "Our list of phases has no other structure of this formula, so none was compared.", "r²SCAN puts the magnetic metals Cr, Fe and Co too low in energy beside many of their compounds, so one that has been made can seem unstable, most of all where that element is among its competing phases. In our tests, the formation energies of CoSb, Co₂P, Zr₂Co, HfCo₂, FeGe, FeSi and Cr₃Si lay about 0.1 to 0.2 eV per atom above measured ones, but those of Pt's alloys with Cr or Fe (CrPt₃, FePt, FePt₃ and Fe₃Pt) lay about as far below.", "r²SCAN can give a metal moments that are too large, or that the real one lacks, and can choose the wrong order."], "values": {"formation_energy_eV_per_atom": -0.942, "energy_above_hull_meV_per_atom": 19, "cohesive_energy_eV_per_atom": 4.66, "band_gap_eV": 0.0, "states_at_fermi_level_per_eV_per_atom": 0.37, "unenhanced_sommerfeld_coefficient_mJ_per_K2_per_mol_of_atoms": 0.86, "density_g_per_cm3": 5.83, "volume_Å3_per_atom": 20.07, "magnetic_order": "antiferromagnetic", "kind_of_order_is_decided_in_this_method": true, "net_moment_μB_per_formula_unit": 0.0, "dimensions_of_bonding": 3, "is_polar": false, "nearest_neighbours_Å": {"Cr–P": 2.34, "Ru–P": 2.34, "Ba–P": 3.42}, "neighbours": {"Ba": "8 P at 3.42 Å [BaP₈ cube]", "Cr": "4 P at 2.34 Å and 4 Ru at 2.83 Å [CrP₄ tetrahedron, angles 106 to 118°]", "Ru": "4 P at 2.34 Å and 4 Cr at 2.83 Å [RuP₄ tetrahedron, angles 106 to 118°]", "P": "2 Cr at 2.34 Å, 2 Ru at 2.34 Å and 4 Ba at 3.42 Å"}, "shortest_distances_of_other_pairs_Å": {"Ba–Cr": 3.72, "Ba–Ru": 3.72}, "lowest_mixture_of_other_formulas": [{"formula": "BaCr2P2", "space_group": "I4/mmm", "share_of_atoms": 0.5, "formation_energy_eV_per_atom": -0.839, "structure_is_by_analogy": true}, {"formula": "BaRu2P2", "space_group": "I4/mmm", "share_of_atoms": 0.5, "formation_energy_eV_per_atom": -1.083, "structure_is_from": "the Materials Project"}], "energy_above_that_mixture_meV_per_atom": 19}, "structure": {"cell": {"a": 4.003, "c": 12.524}, "sites": [["Ba", "2a", 0, 0, 0], ["Cr", "2c", 0, 0.5, 0.25], ["Ru", "2d", 0, 0.5, 0.75], ["P", "4e", 0, 0, 0.3467]], "relaxed_in": "r²SCAN", "before_relaxation": {"source": "a calculated one from the Alexandria database", "space_group": "I-4m2", "cell": {"a": 4.017, "c": 12.493}, "sites": [["Ba", "2a", 0, 0, 0], ["Cr", "2c", 0, 0.5, 0.25], ["Ru", "2d", 0, 0.5, 0.75], ["P", "4e", 0, 0, 0.3467]]}}, "notes_on_the_results": {"notes": ["Through its 8 P, Ba shares faces with 4 Ba, edges with 4 Ba, 4 Cr and 4 Ru, and corners with 8 Cr and 8 Ru. Through its 4 P, Cr shares edges with 4 Ba and 4 Ru, and corners with 8 Ba and 4 Cr (Cr–P–Cr 118°). Through its 4 P, Ru shares edges with 4 Ba and 4 Cr, and corners with 8 Ba and 4 Ru (Ru–P–Ru 118°).", "The formation energy is relative to bcc Ba, antiferromagnetic bcc Cr, hcp Ru and black P (measured enthalpies usually start from red P or else from white P, which lies higher)."]}, "run_times": {"relaxation_and_ground_state": ["The learned potential PET-OMat, first guess at the structure, which DFT may not use (5 atoms): 12 s on 4 vCPUs (AMD EPYC).", "r²SCAN single point, 6 runs: from 8 s (5 atoms, 512 k-points, light settings) to 22 s (10 atoms, 256 k-points, spin-polarised, light settings) on 4 vCPUs (AMD EPYC), summing to 87 s.", "r²SCAN single point, 4 runs (spin-polarised): from 10 s (10 atoms, 256 k-points, light settings) to 17 s (20 atoms, 128 k-points, light settings) on 16 vCPUs (AMD EPYC), summing to 50 s.", "r²SCAN relaxation (5 atoms, 400 k-points, spin-polarised, 5 steps): 21 s on 4 vCPUs (AMD EPYC).", "r²SCAN single point with band energies (10 atoms, 432 k-points, bands at 130 k-points, spin-polarised): 25 s on 16 vCPUs (AMD EPYC).", "Together these used 28 vCPU-minutes."]}}